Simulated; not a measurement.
{"formula": "K3B6O10Br", "space_group": "R3m", "property": "relaxed structure and ground state", "method": {"name": "r²SCANh", "program": "dft", "in_general": "The crystal is relaxed with density functional theory in a plane-wave PAW code, using r²SCANh, a hybrid of r²SCAN with a tenth of exact exchange, with spin. DFT starts from a learned potential's guess (PET-MAD or PET-OMat) where that lies near the starting structure, and from the starting structure too where the guess goes far. A few collinear magnetic orders are tried wherever a moment survives, and the relaxation keeps the starting symmetry unless such an order lowers it. All this is at 0 K, for perfectly ordered crystals, without zero-point energy, spin–orbit coupling, a Hubbard U or long-range dispersion forces. Here r²SCAN relaxes each crystal first and searches its magnetic orders. r²SCANh then relaxes it again on a coarser k-mesh, and its energy is corrected to the usual mesh by the change that r²SCAN shows between the two. That leaves an error of about 2 meV per atom in an insulator, and up to 20 in a metal. Where both functionals give a crystal no moments and a gap of over 0.15 eV, and r²SCAN shows that the coarser mesh displaces its structure, that is corrected in the same way."}, "values": {"volume_Å3_per_atom": 13.01, "density_g_per_cm3": 2.69, "formation_energy_eV_per_atom": -2.56, "band_gap_eV": 6.67, "least_direct_gap_eV": 6.67, "magnetic_order": "none"}, "structure": {"cell": {"a": 10.094, "c": 8.847}, "sites": [["K", "9b", 0.1526, 0.8474, 0], ["B", "9b", 0.15, 0.85, 0.5535], ["B", "9b", 0.2461, 0.7539, 0.3357], ["O", "3a", 0, 0, 0.6625], ["O", "9b", 0.2221, 0.7779, 0.4924], ["O", "18c", 0.1004, 0.433, 0.257], ["Br", "3a", 0, 0, 0.2209]], "relaxed_in": "r²SCANh", "starting_structure": "a measured one from the Crystallography Open Database", "before_relaxation": {"space_group": "R3m", "cell": {"a": 10.125, "c": 8.869}, "sites": [["K", "9b", 0.1531, 0.8469, 0], ["B", "9b", 0.1499, 0.8501, 0.5553], ["B", "9b", 0.2463, 0.7537, 0.3378], ["O", "3a", 0, 0, 0.6652], ["O", "9b", 0.2218, 0.7782, 0.4939], ["O", "18c", 0.1006, 0.4331, 0.2584], ["Br", "3a", 0, 0, 0.2214]]}}, "measured": ["Measured at an unlisted temperature: a = 10.125 Å and c = 8.869 Å (Xia et al., Journal of Applied Crystallography, 2016; COD 2300613). The relaxed volume is 0.9% smaller. In the measured cell, the relaxed fractional coordinates put every atom within 0.02 Å of its measured place."], "notes_on_the_results": {"notes": ["Relaxed K₃B₆O₁₀Br: space group R3m, 20 atoms in the primitive cell, 13.01 Å³ per atom, 2.69 g/cm³", "Neighbours: K has 6 O (4 at 2.79 and 2 at 2.84 Å) and 2 Br at 3.31 Å. B1 has 3 O (2 at 1.36 and 1 at 1.37 Å). B2 has 4 O (1 at 1.45, 2 at 1.46 and 1 at 1.53 Å). O1 has 3 B at 1.53 Å. O2 and O3 have 2 B at 1.36 to 1.46 Å (125 to 130° apart) and 2 K at 2.79 to 2.84 Å. Br has 6 K at 3.31 Å. The shortest K–B distance is 3.14 Å.", "Formation energy: −2.560 eV per atom, from bcc K (space group Im-3m), α-rhombohedral B (space group R-3m), O₂ molecules and solid Br₂ (space group Cmce).", "Magnetism: no moments.", "r²SCAN had relaxed the crystal to 13.08 Å³ per atom.", "Band gap (r²SCANh): 6.67 eV, direct, at Γ. On this structure r²SCAN's gap is 5.96 eV, and direct."]}, "run_times": {"this_calculation": ["r²SCAN single point, 4 runs (20 atoms): from 6 s (3×3×3 k-mesh) to 19 s (54 k-points, spin-polarised) on 4 vCPUs (AMD EPYC), summing to 53 s.", "r²SCAN relaxation (20 atoms, 54 k-points, 5 steps): 6 s on 16 vCPUs (AMD EPYC).", "r²SCANh relaxation (20 atoms, 3×3×3 k-mesh, 5 steps): 46 s on 16 vCPUs (AMD EPYC).", "r²SCAN single point with band energies (20 atoms, 54 k-points, bands at 44 k-points): 6 s on 16 vCPUs (AMD EPYC).", "r²SCAN single point with band energies (20 atoms, 54 k-points, bands at 3 k-points): 8 s on 4 vCPUs (AMD EPYC).", "r²SCANh single point (20 atoms, 3×3×3 k-mesh): 8 s on 16 vCPUs (AMD EPYC).", "Together these used 22 vCPU-minutes."]}}